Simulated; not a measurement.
{"formula": "Tl2MnZr2S6", "space_group": "C2/m", "property": "altermagnetism and spin splitting", "method": {"name": "r²SCAN+rVV10", "program": "dft", "known_error": "Its classing of a given order agreed with a second analysis for all 137 antiferromagnets in our tests, so it is as sure as the calculated order and structure."}, "notes": ["The values leave out spin–orbit coupling.", "The remaining notes are on the crystal's structure and ground state.", "Without a U, the gap in r²SCAN+rVV10 of a compound with moments on an open d shell can be several times too narrow.", "r²SCAN+rVV10 can choose the wrong magnetic order, or give one to a crystal that really has none."], "structure": {"cell": {"a": 6.421, "b": 11.115, "c": 7.802, "beta": 105.65}, "sites": [["Tl", "4g", 0, 0.1653, 0], ["Mn", "2c", 0, 0, 0.5], ["Zr", "4h", 0, 0.3331, 0.5], ["S", "4i", 0.274, 0, 0.3095], ["S", "8j", 0.2324, 0.1684, 0.6921]], "relaxed_in": "r²SCAN+rVV10", "starting_structure": "a calculated one from the Alexandria database"}, "values": {"is_altermagnet": false, "largest_spin_moment_within_a_sphere_μB": 4.33}, "ground_state": {"method": "r²SCAN+rVV10", "program": "dft", "energy_above_hull_meV_per_atom": 2, "magnetic_order": "antiferromagnetic"}, "notes_on_the_results": {"notes": ["In the calculated order, spins are opposed in 2/3 of the Mn–Mn pairs at 6.42 Å and in all at 7.80 Å. The real crystal's pattern can be another.", "It isn't an altermagnet, since a translation takes one spin's atoms to the other's, which makes the two spins' bands the same at every k-point. None of the orders that were searched is one."]}}